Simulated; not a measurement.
{"formula": "Nb2MnFe", "space_group": "Fm-3m", "property": "magnetocrystalline anisotropy and orbital moments", "method": {"name": "r²SCAN with spin–orbit coupling, in the projected form, by second variation, summed by tetrahedra", "program": "dft", "known_error": "On 20 ferromagnetic metals in our tests, given their measured structures and orders, it had the measured easy direction for 16 and the anisotropy constant within a factor of two for 10, but another order can reverse its sign. r²SCAN has no unique form for spins that can tilt. On 60 random magnets with small cells, in the DFT code but with smearing, older PAW data and coarser k-meshes, the spin–orbit part in its multicollinear form, which we trust less, differed from the projected form's by a median of 21%, and had the other sign for 6. In the projected form, second variation came within 10% of self-consistent runs for 56 of the 58 of those that had both."}, "notes": ["The anisotropy is for 0 K, and includes the dipolar energy. We haven't tested the orbital moments against measurements.", "The remaining notes are on the crystal's structure and ground state.", "r²SCAN puts the magnetic metals Cr, Fe and Co too low in energy beside many of their compounds, so one that has been made can seem unstable, most of all where that element is among its competing phases.", "r²SCAN can give a metal moments that are too large, or that the real one lacks, and can choose the wrong order."], "caution": "Some of these results are doubtful; see the notes after them.", "structure": {"cell": {"a": 6.125}, "sites": [["Nb", "8c", 0.25, 0.25, 0.25], ["Mn", "4a", 0, 0, 0], ["Fe", "4b", 0.5, 0.5, 0.5]], "relaxed_in": "r²SCAN", "starting_structure": "a calculated one from the Alexandria database"}, "values": {"anisotropy_constant_MJ_per_m3": 0.054, "anisotropy_energy_meV_per_magnetic_atom": 0.019, "easy_axis": "c", "direction_is_clear_of_the_k_point_error": true, "orbital_moments_μB": {"spins along c": {"Mn": -0.002, "Fe": 0.031}, "spins along a": {"Mn": -0.002, "Fe": 0.033}}}, "ground_state": {"method": "r²SCAN", "program": "dft", "energy_above_hull_meV_per_atom": 102, "magnetic_order": "antiferromagnetic"}, "notes_on_the_results": {"notes": ["In the calculated order, spins are opposed in 2/3 of the Fe–Fe pairs at 4.33 Å and in none at 6.12 Å. The real crystal's pattern can be another.", "Spin–orbit coupling is added to the collinear state by second variation. In r²SCAN the spin moments within atomic spheres are Mn ±0.28, Fe ±1.77 μB.", "The easy axis is c. Spins at right angles to it, along a, cost 0.0194 meV per magnetic atom more, so K = 0.054 MJ/m³, to within about 0.014 from the k-points and how they are summed. The order has less symmetry than the crystal, and this is for the domain whose spins are reversed by the shortest step along [011] and kept by that along [110].", "In meV per magnetic atom, the energy along a less that along c is made of +0.0266 from spin–orbit coupling in second variation with smearing, +0.0073 from removing the smearing and −0.0145 from the dipolar fields between the atoms (without a sample's shape). Half the change in each element's spin–orbit energy is Nb +0.1436, Mn −0.0575, Fe −0.0625. That splits what two elements cause together equally between them, and would add up to the first part if second order were exact.", "Orbital moments are means over a site's atoms, projected on orthogonalised (Löwdin) atomic orbitals, in second variation, and positive where parallel to the atom's spin.", "The elements' parts nearly cancel, so second variation may be far off a self-consistent result.", "The dipolar part is summed over the spin density of the run without spin–orbit coupling. It leaves out each atom's field on itself, taking an atom to be all the points that lie nearest to it. With touching spheres as the atoms, it would be −0.0142 meV per magnetic atom, in place of −0.0145.", "In its projected form, r²SCAN sees the spin density only along the direction that is being tested, so a tilt of the spins away from that direction has no exchange field.", "The finest k-mesh has 3,456 points. The directions' energies are summed on it by tetrahedra, which have no smearing but converge more slowly with the k-mesh. The density, the spin and orbital moments and the elements' shares have a Gaussian smearing of 0.1 eV. The PAW data and the cutoff, of 561 eV, are the defaults of the DFT code."]}, "run_times": {"this_property": ["r²SCAN single point (8 atoms, 432 k-points, spin-polarised): 37 s on 4 vCPUs (Intel Xeon).", "NumPy and SciPy, dipolar sum over the spin density: 6 s on 4 vCPUs (Intel Xeon).", "r²SCAN single point with force-theorem magnetic anisotropy, continued from the converged state (8 atoms, 432 k-points, 3,456-point k-mesh for the non-self-consistent bands, spin-polarised): 5.2 min on 4 vCPUs (Intel Xeon).", "Together these used 24 vCPU-minutes."]}}